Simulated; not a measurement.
{"material": "amorphous SiO₂/largely crystalline HfO₂ with an oxide layer of 75% Tc and 25% Na", "family": "dipole layers between amorphous silica and largely crystalline hafnia", "design": {"dopant": "Na", "codopant": "Tc", "share": 75}, "added_cations_1e14_per_cm2": {"Na": 1.81, "Tc": 5.44}, "method": "Learned potentials made this structure. NEP89 quenched the two films, and PET-MAD relaxed them, and then, with every mass set to 25 u, melted the middle of the stack at 5000 K, held it at 3200 K for 4.5 ps, cooled it to 1400 K in 9 ps and then to 100 K, and relaxed it. r²SCAN at 500 eV (PAW, Γ point, dipole correction) then relaxed it for up to 12 steps, towards 0.12 eV/Å. Atoms tagged 0 stayed where the potentials put them, and those tagged 2 moved as one body. The undoped stacks' and crystalline oxides' values were calculated beforehand in the DFT code, with the same PAW files. A threshold shift is the vacuum step of a blank, which is the same stack with a layer of HfO₂, less this stack's. In trials with Tc alone, no chain of bonds joined the silica to the hafnia in 8 of 11 cells. The shift of such a cell is that of two separate faces with the oxide between them, and not of a bonded gate stack.", "check_against_measurements": "This method missed its check: for six elements, differences between mean shifts were 0.32 V off, where 0.25 was allowed and predicting no change gives 0.44. That supports a large change's direction, and not its size. The other quantities are unchecked. No measured shift was compared for Na. No measured shift was compared for Tc.", "limits": "There is no silicon channel, gate metal or fixed charge, and the layer was put at the interface by hand. The potentials have no explicit long-range electrostatics. PET-MAD's energies favour large dipoles more than r²SCAN's do, so it probably exaggerates differences between layers. The slab's free faces can set its gap. The melt's height is fixed by an assumed volume for each oxide, which the added thickness mostly repeats.", "note": "This is one small glass. Its step scatters from glass to glass by 0.6 to 1.2 V, depending on the layer, so only the mean of many is a prediction. A state's shares are as the DFT code divides it among the atoms, and another division would give other shares.", "zero_of_the_shifts": "The blank only adds HfO₂ to HfO₂, which should shift nothing, yet its vacuum step lies 0.26 ± 0.05 V from that of the stack with no layer, for an unknown cause. So the zero of these shifts is unsure by about that much, and those from the blank were mostly more negative than the measured ones.", "left_out_of_the_mean_because": "the gap was under 0.2 eV", "r2SCAN": {"vacuum_step_hafnia_less_silica_eV": -0.161, "slab_gap_eV": 0.115, "highest_filled_state_shares": {"O": 0.38, "Si": 0.0, "Hf": 0.04, "Na": 0.0, "Tc": 0.58}, "lowest_empty_state_shares": {"O": 0.48, "Si": 0.0, "Hf": 0.02, "Na": 0.0, "Tc": 0.5}, "threshold_shift_V": -1.542, "largest_force_left_eV_per_angstrom": 2.051, "dopants": {"Na": {"effective_coordination_number": 3.79, "oxygen_bond_angstrom": 2.343, "share_of_its_oxygens_on_Si": 0.43, "share_of_its_oxygens_on_Hf": 0.0}, "Tc": {"effective_coordination_number": 3.99, "oxygen_bond_angstrom": 1.736, "share_of_its_oxygens_on_Si": 0.04, "share_of_its_oxygens_on_Hf": 0.52}}, "Si_O_Si_bridges": 46, "oxygens_on_one_Si": 4, "O_O_bonds": 1}, "structure_from_the_learned_potentials": {"cell_angstrom": [10.5, 10.5, 31.0], "elements": "O O O O O Si Si Si Si O Si Si O O O O O O O O Si Si O O Si Si O O O O Si O O Si Si O O Si O O Si Si Si Si O Si O O O O O O Si Si O O O Si O O O O O Si O O O O O Si O O Hf O Hf Hf Hf Hf O O O O O O O O O O O Hf O O O O O O O O O O O O O O Hf Hf Hf O O O O O Hf Hf Hf O O O O O Hf Hf Hf Hf Hf Hf O Hf O Hf Hf O O O O O Hf Hf O O Hf O O O O O O O Na O Tc Tc O O O Na O O O O O O Tc O O O O Tc O O Tc O Tc O", "tags": "011010011110010011100101011000111100001111111011100001110000000000111001221111211121211221222121121212211212212121211212122122221122111121222112111111111111111111111111111111", "positions_angstrom": [[1.5, 6.109, 8.445], [0.216, 1.852, 11.524], [0.156, 9.859, 11.634], [9.453, 1.032, 5.118], [10.127, 7.469, 12.255], [4.208, 8.184, 6.123], [9.647, 2.476, 5.913], [9.081, 6.336, 12.673], [0.652, 8.36, 11.358], [3.882, 9.429, 10.487], [7.216, 4.346, 9.386], [3.072, 6.487, 8.311], [7.533, 4.379, 7.814], [9.572, 4.949, 12.024], [8.498, 3.562, 5.499], [2.8, 2.696, 7.437], [2.055, 1.53, 9.638], [0.815, 3.897, 10.234], [5.066, 7.382, 11.725], [9.347, 2.106, 7.476], [7.524, 4.675, 6.228], [9.848, 4.532, 10.471], [7.769, 8.031, 7.556], [3.833, 3.052, 10.924], [6.704, 9.218, 7.586], [0.157, 6.885, 8.773], [7.5, 6.704, 12.388], [3.265, 4.152, 5.353], [8.193, 6.123, 5.843], [9.105, 8.671, 5.316], [1.489, 2.511, 10.788], [6.28, 10.384, 13.343], [9.316, 0.529, 9.606], [6.724, 0.774, 12.137], [9.963, 10.041, 5.629], [0.976, 9.902, 5.11], [5.645, 8.907, 6.401], [2.952, 1.328, 8.302], [6.066, 0.464, 10.679], [5.54, 8.266, 17.917], [6.206, 6.197, 11.481], [3.666, 7.892, 10.951], [9.727, 0.614, 11.174], [5.396, 3.355, 11.393], [9.695, 5.87, 9.571], [2.338, 2.895, 5.88], [8.358, 0.79, 11.993], [3.595, 6.753, 9.814], [6.808, 5.834, 10.008], [3.351, 7.867, 7.476], [0.69, 3.065, 5.748], [9.98, 10.101, 7.251], [4.397, 5.188, 5.991], [5.053, 10.233, 9.692], [5.89, 9.066, 8.964], [5.568, 4.83, 12.074], [5.934, 4.643, 5.788], [2.359, 10.478, 5.725], [3.961, 5.355, 7.559], [3.424, 9.337, 5.303], [2.252, 0.192, 7.357], [2.692, 1.472, 5.13], [4.458, 0.77, 8.565], [8.807, 7.499, 6.45], [10.143, 7.243, 7.313], [4.354, 6.725, 5.376], [0.446, 8.125, 9.765], [8.543, 3.673, 10.064], [6.004, 3.39, 9.878], [9.003, 0.622, 8.033], [7.481, 0.161, 7.603], [2.214, 7.974, 11.729], [3.847, 4.935, 25.461], [4.997, 3.184, 25.886], [7.314, 8.436, 21.559], [6.678, 6.578, 18.619], [1.726, 5.072, 21.446], [9.913, 4.665, 19.092], [10.247, 3.194, 25.89], [5.364, 8.307, 21.021], [2.194, 8.39, 20.402], [0.378, 0.276, 19.657], [2.555, 3.192, 25.837], [4.815, 3.141, 22.216], [5.318, 4.936, 24.072], [7.7, 3.202, 21.84], [8.353, 3.229, 18.373], [5.316, 8.437, 24.07], [10.244, 10.193, 25.885], [7.987, 1.131, 21.81], [7.802, 10.192, 25.836], [7.844, 8.441, 23.878], [5.318, 1.439, 24.067], [0.464, 2.927, 18.878], [2.552, 10.189, 25.833], [7.386, 1.044, 19.797], [0.167, 7.718, 17.305], [2.596, 1.444, 23.878], [4.756, 10.425, 16.356], [2.594, 8.443, 23.873], [3.491, 6.403, 21.944], [4.994, 10.188, 25.883], [4.992, 6.686, 25.885], [10.017, 4.936, 16.96], [8.396, 5.188, 21.814], [1.182, 10.194, 24.36], [4.145, 4.781, 18.441], [7.845, 4.94, 23.881], [10.243, 6.69, 25.886], [5.739, 5.403, 17.381], [7.8, 6.694, 25.836], [9.004, 9.896, 21.578], [6.436, 3.188, 24.36], [3.314, 1.891, 21.943], [1.186, 3.194, 24.362], [6.565, 6.345, 22.225], [5.535, 5.489, 19.884], [7.847, 1.443, 23.879], [1.212, 10.011, 22.335], [7.804, 3.191, 25.837], [0.143, 8.547, 21.602], [3.845, 8.437, 25.459], [9.095, 8.441, 25.464], [1.695, 7.531, 18.666], [6.432, 6.688, 24.361], [9.098, 4.94, 25.465], [2.551, 6.693, 25.829], [3.85, 1.438, 25.461], [3.238, 6.456, 18.055], [3.587, 8.595, 21.824], [6.433, 10.189, 24.36], [0.067, 8.443, 24.074], [6.615, 10.327, 22.267], [8.95, 9.91, 17.516], [2.374, 4.77, 14.674], [2.743, 9.035, 17.57], [9.099, 1.443, 25.465], [4.893, 5.101, 21.703], [0.068, 1.446, 24.074], [2.596, 4.938, 23.876], [1.181, 6.692, 24.357], [4.734, 3.325, 14.903], [9.17, 6.127, 14.307], [0.066, 4.942, 24.072], [2.732, 2.793, 11.877], [8.96, 7.177, 21.837], [10.298, 8.202, 19.607], [8.174, 7.103, 17.273], [5.955, 8.318, 13.73], [4.305, 7.929, 15.412], [4.316, 8.865, 16.83], [3.101, 3.422, 15.385], [6.161, 2.331, 12.376], [5.513, 2.885, 18.703], [1.668, 3.173, 22.232], [5.989, 1.457, 14.867], [8.193, 5.519, 19.703], [3.053, 3.547, 17.187], [7.787, 3.951, 15.572], [7.746, 8.259, 19.52], [2.312, 2.024, 14.892], [0.995, 6.778, 22.284], [9.301, 4.643, 15.384], [2.826, 1.609, 19.873], [1.061, 5.74, 19.468], [1.671, 0.92, 17.352], [3.894, 0.037, 21.906], [1.371, 1.419, 18.915], [10.153, 4.488, 21.111], [3.303, 4.365, 20.338], [9.156, 8.385, 18.127], [10.237, 3.5, 14.612], [7.032, 2.121, 18.452], [6.974, 1.285, 16.99]]}, "structure_after_r2SCAN": {"cell_angstrom": [10.5, 10.5, 31.0], "elements": "O O O O O Si Si Si Si O Si Si O O O O O O O O Si Si O O Si Si O O O O Si O O Si Si O O Si O O Si Si Si Si O Si O O O O O O Si Si O O O Si O O O O O Si O O O O O Si O O Hf O Hf Hf Hf Hf O O O O O O O O O O O Hf O O O O O O O O O O O O O O Hf Hf Hf O O O O O Hf Hf Hf O O O O O Hf Hf Hf Hf Hf Hf O Hf O Hf Hf O O O O O Hf Hf O O Hf O O O O O O O Na O Tc Tc O O O Na O O O O O O Tc O O O O Tc O O Tc O Tc O", "tags": "011010011110010011100101011000111100001111111011100001110000000000111001221111211121211221222121121212211212212121211212122122221122111121222112111111111111111111111111111111", "positions_angstrom": [[1.5, 6.109, 8.445], [0.18, 1.847, 11.529], [0.123, 9.866, 11.618], [9.453, 1.032, 5.118], [10.082, 7.476, 12.208], [4.208, 8.184, 6.123], [9.647, 2.476, 5.913], [9.048, 6.349, 12.659], [0.622, 8.368, 11.348], [3.859, 9.433, 10.462], [7.155, 4.367, 9.378], [3.072, 6.487, 8.311], [7.533, 4.379, 7.814], [9.565, 4.963, 12.019], [8.498, 3.562, 5.499], [2.8, 2.696, 7.437], [2.037, 1.525, 9.626], [0.748, 3.866, 10.201], [5.031, 7.419, 11.73], [9.347, 2.106, 7.476], [7.524, 4.675, 6.228], [9.799, 4.533, 10.468], [7.769, 8.031, 7.556], [3.763, 3.075, 10.93], [6.704, 9.218, 7.586], [0.151, 6.879, 8.773], [7.482, 6.699, 12.31], [3.265, 4.152, 5.353], [8.193, 6.123, 5.843], [9.105, 8.671, 5.316], [1.443, 2.5, 10.768], [6.14, 10.495, 13.4], [9.282, 0.539, 9.612], [6.669, 0.816, 12.181], [9.963, 10.041, 5.629], [0.976, 9.902, 5.11], [5.645, 8.907, 6.401], [2.952, 1.328, 8.302], [6.022, 0.485, 10.716], [4.8, 8.882, 17.858], [6.168, 6.233, 11.452], [3.634, 7.906, 10.946], [9.676, 0.615, 11.189], [5.331, 3.394, 11.389], [9.676, 5.868, 9.556], [2.338, 2.895, 5.88], [8.304, 0.77, 12.011], [3.588, 6.759, 9.813], [6.73, 5.861, 9.961], [3.351, 7.867, 7.476], [0.69, 3.065, 5.748], [9.98, 10.101, 7.251], [4.397, 5.188, 5.991], [5.046, 10.244, 9.704], [5.901, 9.087, 8.973], [5.51, 4.873, 12.054], [5.934, 4.643, 5.788], [2.359, 10.478, 5.725], [3.961, 5.355, 7.559], [3.424, 9.337, 5.303], [2.252, 0.192, 7.357], [2.692, 1.472, 5.13], [4.458, 0.77, 8.565], [8.807, 7.499, 6.45], [10.143, 7.243, 7.313], [4.354, 6.725, 5.376], [0.436, 8.129, 9.75], [8.468, 3.7, 10.088], [5.932, 3.418, 9.867], [9.003, 0.622, 8.033], [7.481, 0.161, 7.603], [2.186, 7.991, 11.717], [2.855, 5.45, 25.572], [4.005, 3.698, 25.997], [6.386, 8.937, 21.707], [5.809, 7.145, 18.8], [0.738, 5.63, 21.464], [8.824, 5.549, 19.076], [9.255, 3.708, 26.001], [4.421, 8.824, 21.154], [1.417, 8.961, 20.416], [-1.235, 1.667, 20.006], [1.563, 3.706, 25.948], [3.802, 3.686, 22.255], [4.325, 5.45, 24.183], [6.794, 3.678, 21.986], [7.652, 3.764, 18.521], [4.324, 8.951, 24.181], [9.251, 10.707, 25.996], [7.072, 1.615, 21.919], [6.809, 10.706, 25.947], [6.851, 8.955, 23.989], [4.326, 1.953, 24.178], [-0.182, 3.986, 18.972], [1.56, 10.703, 25.944], [6.44, 1.561, 19.874], [-0.664, 8.345, 17.375], [1.604, 1.958, 23.989], [4.064, 11.071, 16.28], [1.602, 8.957, 23.984], [2.529, 6.919, 22.075], [4.002, 10.702, 25.994], [4.0, 7.2, 25.996], [9.389, 5.193, 16.936], [7.497, 5.653, 21.971], [0.19, 10.708, 24.471], [3.273, 5.361, 18.433], [6.853, 5.454, 23.992], [9.251, 7.204, 25.997], [4.835, 6.092, 17.451], [6.808, 7.208, 25.947], [8.055, 10.381, 21.8], [5.443, 3.702, 24.472], [2.302, 2.402, 22.07], [0.193, 3.708, 24.473], [5.61, 6.85, 22.343], [4.481, 6.168, 19.943], [6.855, 1.957, 23.99], [0.243, 10.507, 22.433], [6.812, 3.706, 25.948], [-0.827, 9.066, 21.664], [2.852, 8.951, 25.57], [8.103, 8.955, 25.575], [0.841, 8.209, 18.662], [5.439, 7.202, 24.472], [8.106, 5.454, 25.576], [1.558, 7.207, 25.94], [2.858, 1.952, 25.572], [2.157, 6.879, 18.027], [2.649, 9.128, 21.936], [5.441, 10.703, 24.471], [-0.926, 8.957, 24.185], [5.66, 10.853, 22.374], [7.739, 10.171, 17.216], [1.52, 4.811, 14.663], [2.055, 9.584, 17.43], [8.107, 1.957, 25.576], [3.923, 5.653, 21.766], [-0.924, 1.961, 24.185], [1.604, 5.452, 23.987], [0.188, 7.206, 24.468], [3.953, 3.472, 14.684], [9.045, 6.184, 14.28], [-0.926, 5.456, 24.183], [2.691, 2.806, 11.846], [8.046, 7.678, 21.932], [9.508, 9.234, 19.632], [7.735, 7.06, 17.92], [5.628, 8.458, 13.855], [3.716, 8.54, 15.316], [3.636, 9.495, 16.717], [2.405, 3.56, 15.383], [6.126, 2.395, 12.384], [4.805, 3.595, 18.897], [0.679, 3.74, 22.325], [5.572, 1.782, 14.747], [7.039, 5.926, 20.015], [2.546, 3.873, 17.149], [7.025, 4.534, 15.58], [6.844, 8.8, 19.702], [1.606, 2.103, 15.13], [0.064, 7.316, 22.389], [8.679, 4.784, 15.416], [1.595, 2.11, 20.087], [-0.046, 6.609, 19.618], [0.196, 1.512, 17.714], [2.934, 0.572, 22.052], [0.099, 2.3, 19.208], [9.197, 5.078, 21.088], [2.312, 4.979, 20.332], [8.265, 8.928, 18.243], [9.342, 3.364, 14.806], [6.257, 2.74, 18.588], [6.147, 1.996, 17.092]]}, "run_times": ["melt and quench of 2 cells with the learned potential PET-MAD, 64 runs (174 atoms): 2,402 to 5,936 s each on 4 vCPUs (AMD EPYC, Intel Xeon).", "r²SCAN relaxation, 128 runs (174 atoms): 200 to 1,229 s each on 16 vCPUs (AMD EPYC, Intel Xeon).", "HSE06 single point, 3 runs (174 atoms): 1,116 to 1,695 s each on 16 vCPUs (Intel Xeon)."]}